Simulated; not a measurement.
{"formula": "Ge3Si13", "space_group": "P1", "property": "point defect", "of": {"defect": "N on Ge's site", "site": ["Ge", "1a", 0, 0, 0]}, "method": {"name": "HSE06 supercell at one k-point, with the atoms held where r²SCAN left them after a search in PBEsol, and corrected for its size", "program": "VASP 6.6.1, with our DFT code for the band gap and the permittivities, and pydefect 0.10.1 for the correction"}, "notes": ["Only the nearest neighbours are listed, so longer bonds may be left out."], "values": {"host_band_gap_eV": 1.1, "stable_charges": [1, 0, -1], "transition_levels": [{"charges": "+1/0", "above_valence_band_eV": 0.15, "below_conduction_band_eV": 0.95}, {"charges": "0/-1", "above_valence_band_eV": 0.85, "below_conduction_band_eV": 0.25}]}, "structure": {"cell": {"a": 6.714, "b": 10.254, "c": 10.255, "alpha": 81.78, "beta": 70.9, "gamma": 83.74}, "sites": [["Ge", "1a", 0, 0, 0], ["Ge", "1a", 0.0008, 0.3736, 0.8759], ["Ge", "1a", 0.3724, 0.6059, 0.046], ["Ge", "1a", 0.5001, 0.8155, 0.062], ["Ge", "1a", 0.8728, 0.6735, 0.3581], ["Ge", "1a", 0.8739, 0.5506, 0.7305], ["Si", "1a", 0.0004, 0.2499, 0.2506], ["Si", "1a", -0.0003, 0.8787, 0.3754], ["Si", "1a", 0.0002, 0.755, 0.7478], ["Si", "1a", 0.0025, 0.498, 0.4966], ["Si", "1a", 0.3723, 0.8614, 0.2995], ["Si", "1a", 0.3725, 0.7369, 0.6708], ["Si", "1a", 0.3736, 0.1109, 0.5464], ["Si", "1a", 0.3746, 0.2329, 0.1717], ["Si", "1a", 0.3747, 0.4839, 0.4215], ["Si", "1a", 0.378, 0.9884, 0.9176], ["Si", "1a", 0.3794, 0.3597, 0.7941], ["Si", "1a", 0.4931, 0.6882, 0.4384], ["Si", "1a", 0.4962, 0.5636, 0.8082], ["Si", "1a", 0.499, 0.0631, 0.3134], ["Si", "1a", 0.5004, 0.1896, 0.9363], ["Si", "1a", 0.5008, 0.3127, 0.5613], ["Si", "1a", 0.5001, 0.4338, 0.1894], ["Si", "1a", 0.5002, 0.9393, 0.6854], ["Si", "1a", 0.8718, 0.1713, 0.857], ["Si", "1a", 0.8725, 0.0487, 0.2369], ["Si", "1a", 0.8722, 0.4203, 0.1126], ["Si", "1a", 0.8748, 0.2968, 0.4835], ["Si", "1a", 0.8739, 0.9249, 0.6084], ["Si", "1a", 0.8776, 0.7947, 0.982], ["Si", "1a", 0.9948, 0.6234, 0.1228], ["Si", "1a", 0.9994, 0.1264, 0.6239]], "relaxed_in": "r²SCAN", "starting_structure": "a calculated one from the Open Quantum Materials Database"}, "ground_state": {"method": "r²SCAN", "program": "our DFT code", "energy_above_hull_meV_per_atom": 5, "magnetic_order": "none"}, "notes_on_the_results": {"notes": ["Charges from +1 to −1 were calculated, in a supercell of 64 atoms whose images lie 10.3 Å apart. There, at one mean-value k-point, away from Γ, VASP relaxed 13 defect structures with PBEsol, and then, with r²SCAN, the best at each charge that the defect held. A relaxation stops, often at its first step in the second functional, once it is predicted to gain under 4 meV more in the first or 8 meV in the second, and that gain is counted. One that runs out of steps may have up to 50 meV left. The size correction (after Kumagai and Oba) uses a static permittivity of 12.2. Of three sites it is on the one that is lowest at a charge of +1, by 0.01 and 0.10 eV in PBEsol. Its other charges were started only there, and on another site its levels may differ. Of the six sites that Ge has, only three were calculated.", "VASP then ran HSE06 on three of the defect's structures and on the perfect cell, with the atoms held. Those are the states that were stable in r²SCAN or might become so, and the hybrid hasn't tested any other charge. The valence-band top is the perfect cell's highest level, moved by r²SCAN's step from its k-point to the true top, and the gap of 1.1 eV is HSE06's by our DFT code.", "As the Fermi level rises through the gap, the defect's charge goes from +1 to 0, then −1. (+1/0) lies 0.15 eV above the valence-band top and 0.95 eV below the conduction-band bottom. (0/−1) lies 0.85 eV above the valence-band top and 0.25 eV below the conduction-band bottom.", "Counting from the valence-band top, the study from r²SCAN's energies, in the same gap, has (+1/0) at 0.08 eV; (0/−1) at 0.84 eV.", "At a charge of +1, it has 4 Si at 2.00 to 2.06 Å, where Ge had 4 Si at 2.40 Å. At a charge of 0, with one unpaired electron and 61% of the atoms' spin on one Si, it has 3 Si at 1.84 Å, where Ge had 4 Si at 2.40 Å (of which 1 Si is now 3.17 Å away), and lies 0.6 Å off the site. At a charge of −1, it has 3 Si at 1.83 Å, where Ge had 4 Si at 2.40 Å (of which 1 Si is now 3.07 Å away), and lies 0.8 Å off the site.", "The remaining notes are on the crystal's structure and ground state.", "At its size, the gap in r²SCAN is typically 20 to 40% too narrow, by our tests, and can be under half the real one."], "on_the_method": {"known_error": "Twenty donors' levels were 0.13 eV from measured ones on average, but the eight deeper than 0.1 eV were 0.3 off and the worst 1.2."}}, "run_times": {"this_property": ["Our DFT code, r²SCAN single point (32 atoms, 18 k-points): 2.0 min on 4 vCPUs (AMD EPYC 7R43).", "Our DFT code, HSE06 single point with band energies (32 atoms, 18 k-points, bands at 7 k-points): 9.7 min on 32 vCPUs (AMD EPYC).", "Our DFT code, r²SCAN single point with band energies (32 atoms, 40 k-points, bands at 4 k-points): 44 s on 4 vCPUs (AMD EPYC 9R45).", "Our DFT code, r²SCAN DFPT Γ-point phonons, permittivity and Born charges with their ground state (32 atoms, 40 k-points, 105-point k-mesh for the density and further k-points of its own for the field's response): 8.2 min on 16 vCPUs (AMD EPYC).", "pydefect, finite-size charge corrections, 14 runs: 2 to 3 s each on 4 vCPUs, summing to 33 s.", "Its runs, timed or not, include those on the perfect crystal, and the semilocal search for the defect's structures."]}}